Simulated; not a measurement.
{"formula": "SrRh2Zn2", "space_group": "I4/mmm", "property": "Bader charges", "method": {"name": "r²SCAN, with Bader's analysis of the density", "program": "our DFT code", "known_error": "In our tests on over 100 crystals, our DFT code's and VASP's mean charges of an element differed by 0.01 e in the median, and by about 0.3 e at most, in perchlorates, where our DFT code's match a calculation with all the electrons."}, "notes": ["Sites are numbered by element in the order of the structure's list, and are given only where an element's atoms differ by 0.05 e or more.", "A Bader charge is not an oxidation state: in a salt it's usually smaller, and in an alloy it also counts how the atoms share the space.", "Our own script averages the atoms' charges, and gives any maximum of the density on a bond between two like atoms of a non-metal or metalloid to those atoms.", "Electrons between the atoms, as in an electride, count as an atom's unless the density has a maximum there."], "structure": {"cell": {"a": 4.266, "c": 20.759}, "sites": [["Sr", "4e", 0, 0, 0.1314], ["Rh", "4d", 0, 0.5, 0.25], ["Rh", "4e", 0, 0, 0.4341], ["Zn", "4c", 0, 0.5, 0], ["Zn", "4e", 0, 0, 0.3124]], "relaxed_in": "r²SCAN", "starting_structure": "a calculated one from the Alexandria database"}, "values": {"mean_charges_e": {"Sr": 1.38, "Rh": -0.81, "Zn": 0.12}, "charges_of_unlike_sites_e": {"Rh1": -0.69, "Rh2": -0.92, "Zn1": 0.18, "Zn2": 0.05}, "mean_basin_volumes_Å3": {"Sr": 18.1, "Rh": 22.3, "Zn": 15.9}}, "ground_state": {"method": "r²SCAN", "program": "our DFT code", "energy_above_hull_meV_per_atom": 70, "magnetic_order": "none"}, "run_times": {"this_property": ["Our DFT code, r²SCAN single point with Bader charges (10 atoms, 512 k-points): 43 s on 4 vCPUs (Intel Xeon)."]}}